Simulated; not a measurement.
{"film": "amorphous Ge₂As₃Se₅", "guest": "La", "method": "Plane-wave PAW DFT in our DFT code, at Γ, in fixed periodic cells with one added atom of the guest. Many starts were proposed by a learned potential, and r²SCAN found every structure here, with a cutoff of 330 eV, coarse grids and a held total spin. Energies are single points at those structures, with a free spin and the program's search for lower electronic states, in r²SCAN, r²SCAN+rVV10 and PBEsol at 570 eV, and in HSE06 and DD-PBE0 at 510 eV. (The cutoffs are smooth, and the program's warnings quote their upper ends, 10% higher.) Another method may prefer another site, spin or path than r²SCAN's. DD-PBE0 is PBE0 with 1/ε∞ of exact exchange, here 0.14. A full shell with a wide gap was tested for a magnetic state only in r²SCAN. There is no spin–orbit coupling, and no thermal or zero-point term. A cell's highest filled and lowest empty Kohn–Sham levels are given where they lie at the guest, shifted for its images, which can put them outside the gap.", "cells": "The film is modelled by 6 periodic cells, with no surface, which were chosen from 10 for a low energy and a wide gap. First a learned NEP potential quenched them from the melt at a median rate of about 0.5 K/ps under 0.3 GPa, and the learned PET-MAD-S 1.6 annealed those. r²SCAN, in an earlier build of our DFT code, then aged each by keeping whichever of over 100 local disturbances lowered it, and r²SCAN+rVV10 relaxed it to zero stress. This record uses 2 of them.", "check_against_measurements": "We found no measured energy of solution or charge level to check these against. In As₂Se₃, cells with Cu, Ag or Au are stablest at −1 at mid-gap, while tracers of all three drift as about +1 in the real glass. In HSE06, +1 lies under 0.1 eV higher (4% of the gap or less). The guest's Bader charge is nearly the same at both, so the glass holds the two further electrons. Ten ions' bonds in silica, two silicate glasses and As₂Se₃ were a mean of 3.7% from those in X-ray absorption, and mostly too long, which missed our mark of 3%. The measured ions have compensating charges nearby, which these lack, and six are in a glass of another composition.", "known_errors": "Cells scatter by a median 0.14 eV, and in 10 trials another seed's first search moved the stablest energy by a mean of 0.15 eV (each about 6% of a typical one), and at worst by 0.65 eV. In cells four times as large, 9 energies at charge +1 moved by a mean of 0.02 eV (about 1%), 16 at +2 by 0.10 eV (2%), and 10 at higher charges by 0.25 eV (5%), and at worst by 0.53 eV. About a tenth of charged sites have a potential that is centred away from the guest, and can be further off. VASP's r²SCAN, at the same structures, differed from 21 energies of solution by a mean of 0.04 eV (1.5%). A search twice as hard found a site over 0.1 eV lower for 16 of 81 charges, and ended that much higher for 3. Real films have rarer and deeper sites, and other defects, than a few small cells do, and their density may differ.", "film_alone": {"atoms_in_a_cell": {"As": 30, "Ge": 20, "Se": 50}, "density_g_per_cm3": 4.48, "r²SCAN_permittivity_at_Γ_as_a_median_of_three_cells": {"static": 9.21, "optical": 6.99}, "gap_at_Γ_eV": {"r²SCAN": 1.32, "r²SCAN+rVV10": 1.31, "PBEsol": 1.06, "HSE06": 1.78, "DD-PBE0": 1.85}, "flaws_summed_over_these_cells": {"As with 4 bonds": 1, "Ge with 3 bonds": 2, "Ge with 2 bonds": 2, "Se with 3 bonds": 3, "Se with 1 bonds": 2}}, "definitions": "An energy of solution is that of moving one atom from its own crystal (fcc La, relaxed in each semilocal method on a dense mesh), or from the vacuum, to the lowest site found in a cell. Any electrons go to or from the middle of that method's gap. A real contact sets another Fermi level, and each eV higher adds the charge × 1 eV, so a negative energy needn't mean that the metal dissolves. A charge is the whole cell's, and needn't be the guest's oxidation state. Its images are corrected by Kumagai and Oba's scheme. Charges from 0 to +3 were tried. A learned potential relaxed over 100 starts in a cell, in its voids and its bonds, and at each charge r²SCAN relaxed the lowest few and some others. The guest replaces no atom, so a slow reaction with the film could end lower. A charge has values only if r²SCAN leaves no loose electron, hole or spin in the film in at least half of the cells, though the film's own bonds may take up or give a pair of electrons. A level under 0 or over the gap lies in a band. Two of the film's atoms count as bonded up to 0.33 Å over their covalent radii's sum, unless both are Si, Ge, B or P and they share two or more N, O or C neighbours. A bond is listed as broken or made only if their distance also changes by over 0.5 Å, and a metal's contacts with metals, Si or Ge aren't listed.", "stablest_charge_at_mid-gap": {"r²SCAN": "+1", "r²SCAN+rVV10": "+1", "PBEsol": "+1", "HSE06": "+1", "DD-PBE0": "+1"}, "its_mean_energy_of_solution_eV": {"from_its_crystal": {"r²SCAN": -4.22, "r²SCAN+rVV10": -4.41, "PBEsol": -4.09}, "from_the_free_atom": {"r²SCAN": -8.15, "r²SCAN+rVV10": -8.63, "PBEsol": -8.84, "HSE06": -8.07, "DD-PBE0": -8.01}}, "references'_moments_μB": {"the_free_atom": {"r²SCAN": 3.0, "r²SCAN+rVV10": 3.0, "PBEsol": 1.0, "HSE06": 1.0, "DD-PBE0": 1.0}}, "mean_charge_levels_over_the_valence_edge_eV": {"r²SCAN": {"+3/+1": -0.06}, "r²SCAN+rVV10": {"+3/+1": -0.07}, "PBEsol": {"+3/+1": -0.2}, "HSE06": {"+3/+1": 0.15}, "DD-PBE0": {"+3/+1": 0.18}}, "methods_agree_on": {"the_stablest_charge": true, "the_sign_from_its_crystal": true, "the_sign_from_the_free_atom": true}, "by_charge": {"+1": {"mean_from_its_crystal_eV": {"r²SCAN": -4.22, "r²SCAN+rVV10": -4.41, "PBEsol": -4.09}, "mean_from_the_free_atom_eV": {"r²SCAN": -8.15, "r²SCAN+rVV10": -8.63, "PBEsol": -8.84, "HSE06": -8.07, "DD-PBE0": -8.01}, "r²SCAN_lowest_sites": {"cell 1": {"from_its_crystal_eV": -4.01, "charge_correction_in_that_eV": 0.18, "film's_bonds_changed": {"broken": {"As–Se": 1, "Ge–Se": 1}, "made": {"As–Se": 1, "Ge–Se": 1}}, "neighbours_Å": "Se 2.98, Se 3.00, As 3.14, As 3.16, Se 3.18, Se 3.25, Se 3.27, Se 3.28, Se 3.75", "guest's_Bader_charge_e": 1.79, "cell's_moment_μB": 0, "atoms_within_3.6_Å_of_the_guest_xyz": "Se -2.96 0.32 -0.13; Se 1.26 -1.44 2.31; As -0.84 1.58 2.58; As 0.57 2.83 -1.27; Se -1.53 -2.78 0.17; Se 2.06 -2.19 -1.22; Se 2.37 1.26 -1.87; Se -0.96 -0.79 -3.04"}, "cell 2": {"from_its_crystal_eV": -4.42, "charge_correction_in_that_eV": 0.18, "film's_bonds_changed": {"broken": {"As–Se": 1, "Ge–Se": 2}, "made": {"As–Se": 1}}, "neighbours_Å": "Se 2.94, Se 2.96, Se 3.00, Se 3.09, Se 3.15, Se 3.25, Se 3.30, Ge 3.58", "guest's_Bader_charge_e": 1.82, "cell's_moment_μB": 0, "atoms_within_3.6_Å_of_the_guest_xyz": "Se -0.63 2.85 0.35; Se 1.06 -2.35 -1.46; Se -0.56 -1.28 2.65; Se 2.76 1.35 -0.31; Se 2.43 -1.29 1.52; Se -0.50 0.64 -3.15; Se -3.15 -0.16 -0.98; As 0.68 2.64 2.32; Ge 3.35 -1.02 -0.77"}}}, "+2": {"mean_from_its_crystal_eV": {"r²SCAN": -3.29, "r²SCAN+rVV10": -3.49, "PBEsol": -3.13}, "mean_from_the_free_atom_eV": {"r²SCAN": -7.22, "r²SCAN+rVV10": -7.7, "PBEsol": -7.87, "HSE06": -7.0, "DD-PBE0": -6.99}, "r²SCAN_lowest_sites": {"cell 1": {"from_its_crystal_eV": -3.27, "charge_correction_in_that_eV": 0.6, "film's_bonds_changed": {"broken": {"As–Se": 1, "Ge–Se": 1}, "made": {"As–Se": 1, "Ge–Se": 1}}, "neighbours_Å": "Se 2.98, Se 3.00, As 3.13, Se 3.16, Se 3.18, Se 3.20, Se 3.21, As 3.31, Se 3.63", "guest's_Bader_charge_e": 1.81, "cell's_moment_μB": 1.0, "guest's_Hirshfeld_moment_μB": 0.05, "lowest_empty_level": {"over_the_film's_valence_edge_eV": -0.05, "share_on_the_guest": 0.05}, "atoms_within_3.6_Å_of_the_guest_xyz": "Se -2.96 0.40 0.11; Se 0.99 -1.37 2.48; As 0.45 2.87 -1.17; Se 1.95 -2.22 -1.11; Se 2.26 1.31 -1.82; Se -1.65 -2.72 0.25; Se -1.14 -0.85 -2.88; As -1.08 1.59 2.70"}, "cell 2": {"from_its_crystal_eV": -3.31, "charge_correction_in_that_eV": 0.58, "film's_bonds_changed": {"broken": {"Se–Se": 1}}, "neighbours_Å": "Se 2.90, Se 3.06, Se 3.22, Se 3.26, Se 3.33, Se 3.39, Ge 3.44, Se 3.46, As 3.52, Se 3.64", "guest's_Bader_charge_e": 1.85, "cell's_moment_μB": 1.0, "atoms_within_3.6_Å_of_the_guest_xyz": "Se 0.67 0.19 -2.82; Se 1.69 -2.49 -0.58; Se -2.37 -1.76 -1.28; Se -2.51 1.48 -1.45; Se 0.44 2.47 2.19; Se 3.21 1.06 0.17; Ge 3.09 -1.30 0.77; Se 1.85 -0.92 2.78; As -1.67 -0.18 -3.05; As 0.52 3.02 -1.73"}}}, "+3": {"mean_from_its_crystal_eV": {"r²SCAN": -2.78, "r²SCAN+rVV10": -2.96, "PBEsol": -2.64}, "mean_from_the_free_atom_eV": {"r²SCAN": -6.71, "r²SCAN+rVV10": -7.18, "PBEsol": -7.39, "HSE06": -6.59, "DD-PBE0": -6.53}, "r²SCAN_lowest_sites": {"cell 1": {"from_its_crystal_eV": -3.03, "charge_correction_in_that_eV": 1.27, "film's_bonds_changed": "none", "neighbours_Å": "Se 2.93, Se 3.00, Se 3.10, Se 3.12, Se 3.18, Ge 3.19, Se 3.23, As 3.81", "guest's_Bader_charge_e": 1.83, "cell's_moment_μB": 0, "atoms_within_3.6_Å_of_the_guest_xyz": "Se 0.67 2.74 0.78; Se 2.37 -1.41 1.19; Se -1.45 1.36 -2.39; Se 1.94 1.16 -2.15; Se -2.74 -1.47 -0.66; Ge -2.18 0.95 2.13; Se 0.18 0.33 3.21"}, "cell 2": {"from_its_crystal_eV": -2.52, "charge_correction_in_that_eV": 1.24, "film's_bonds_changed": {"broken": {"As–Se": 1, "Se–Se": 1}, "made": {"As–Se": 1, "Ge–Se": 1}}, "neighbours_Å": "Se 2.90, Se 3.10, Se 3.23, Se 3.25, Se 3.33, Se 3.40, Ge 3.45, Se 3.48, As 3.51, Se 3.64", "guest's_Bader_charge_e": 1.87, "cell's_moment_μB": 0, "atoms_within_3.6_Å_of_the_guest_xyz": "Se 0.61 0.22 -2.83; Se 1.76 -2.47 -0.63; Se -2.39 -1.75 -1.28; Se -2.53 1.51 -1.37; Se 0.39 2.44 2.23; Se 3.22 1.10 0.20; Ge 3.12 -1.26 0.77; Se 1.87 -0.94 2.77; As -1.73 -0.12 -3.02; As 0.52 3.04 -1.66"}}}}, "charges_with_no_value": {"0": "In r²SCAN much of the spin lies in the film, away from the guest, in most or all of the cells."}, "doubts": ["Some of these results are doubtful; see the notes after them."], "notes_on_the_results": {"doubts": ["At charge +1 in cell 1, the guest binds to or undoes a flaw of the cell's own (As with 4 bonds, Ge with 2 bonds, Se with 1 bonds), which may hold some of the charge, and may be rarer in a real film.", "At charge +1 in cell 1, the film ends 0.21 eV lower in r²SCAN once the guest is taken out again, and that gain isn't counted.", "At charge +1 in cell 2, the guest binds to or undoes a flaw of the cell's own (Se with 1 bonds, Se with 3 bonds), which may hold some of the charge, and may be rarer in a real film.", "At charge +2 in cell 1, the guest binds to or undoes a flaw of the cell's own (As with 4 bonds, Ge with 2 bonds, Se with 1 bonds), which may hold some of the charge, and may be rarer in a real film.", "At charge +2 in cell 1, the film ends 0.21 eV lower in r²SCAN once the guest is taken out again, and that gain isn't counted.", "At charge +2 in cell 2, in r²SCAN, r²SCAN+rVV10, PBEsol, HSE06 and DD-PBE0, a hole lies in the film, or in a new bond between its anions.", "At charge +2 in cell 2, the guest binds to or undoes a flaw of the cell's own (Se with 3 bonds), which may hold some of the charge, and may be rarer in a real film.", "At charge +3 in cell 1, the guest binds to or undoes a flaw of the cell's own (Ge with 3 bonds, Se with 1 bonds), which may hold some of the charge, and may be rarer in a real film.", "At charge +3 in cell 2, the guest binds to or undoes a flaw of the cell's own (Ge with 3 bonds, Se with 3 bonds), which may hold some of the charge, and may be rarer in a real film."]}, "run_times": ["the guest's starting places, by geometry alone, 2 runs: 9 s each on 4 vCPUs (AMD EPYC 9755).", "relaxations with a learned potential, and not DFT, 16 runs (101 atoms): 4 to 19 s each on one shared H100.", "relaxations at each charge, in r²SCAN at the searches' cutoff, in our DFT code, 2 runs (101 atoms): 141 to 201 s each on one H100.", "single points in r²SCAN, then r²SCAN+rVV10, then PBEsol, with the search for lower states, in our DFT code, 8 runs (100 to 101 atoms): 223 to 1,831 s each on 8 vCPUs (AMD EPYC, AMD EPYC 9755, Intel Xeon).", "single points in HSE06, then DD-PBE0, with the search for lower states, in our DFT code, 2 runs (100 atoms): 1,172 to 3,849 s each on 16 vCPUs (AMD EPYC, Intel Xeon).", "single points in HSE06, then DD-PBE0, with the search for lower states, in our DFT code, 6 runs (101 atoms): 40 to 82 s each on one H100.", "relaxations of the film with the guest taken out, in r²SCAN at the searches' cutoff, in our DFT code, 2 runs (100 atoms): 801 to 1,216 s each on 4 vCPUs (AMD EPYC 9755).", "single points in r²SCAN, with the search for lower states, in our DFT code, 2 runs (100 atoms): 359 to 1,116 s each on 8 vCPUs (AMD EPYC 9755).", "the free atom in r²SCAN, in our DFT code (1 atoms): 119 s on 8 vCPUs (AMD EPYC).", "the free atom in r²SCAN+rVV10, in our DFT code (1 atoms): 150 s on 8 vCPUs (AMD EPYC).", "the free atom in PBEsol, in our DFT code (1 atoms): 238 s on 8 vCPUs (AMD EPYC).", "the free atom in HSE06, in our DFT code (1 atoms): 66 s on 8 vCPUs (AMD EPYC).", "the free atom in DD-PBE0, in our DFT code (1 atoms): 348 s on 8 vCPUs (AMD EPYC 9755).", "the guest's own crystal, relaxed in r²SCAN, in our DFT code (1 atoms): 37 s on 8 vCPUs (AMD EPYC).", "the guest's own crystal, relaxed in r²SCAN+rVV10, in our DFT code (1 atoms): 22 s on 8 vCPUs (AMD EPYC).", "the guest's own crystal, relaxed in PBEsol, in our DFT code (1 atoms): 11 s on 8 vCPUs (AMD EPYC)."]}